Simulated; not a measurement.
{"formula": "CaMg2Au2Al2", "space_group": "R-3m", "property": "relaxed structure and formation energy", "method": {"name": "r²SCAN", "program": "our DFT code", "known_error": "On alloys and other crystals with few anions or none in our tests, it missed measured formation enthalpies by 0.05 eV per atom and volumes by 1.5% on average. Its competing phases and elements may have used any of our builds. Put on one zero, their energies agreed within 0.13 meV per atom in nine of ten, but about one magnetic run in fifty ended in another state."}, "notes": ["A learned potential took the relaxation's first steps, and DFT finished it. No distortion of lower symmetry was looked for, except any that an order of spins or orbitals brings, so the crystal may be unstable against one.", "The values with spin–orbit coupling rest on a further run, with no atom moved. All the others leave it out. In our tests on six compounds, our DFT code and VASP differed by 0.01 eV per atom on average in the coupling's effect on the formation energy.", "The hull is built from a list of measured and predicted phases of these elements, in the same method. Most of those were relaxed by a learned potential and then loosely by DFT, which in a few left the potential's cell as it was.", "In our tests the cohesive energies of 22 transition metals missed by 0.4 eV per atom on average, and a compound carries its elements' errors in proportion.", "The states at the Fermi level are averaged over about 0.1 eV.", "The formation energy is relative to fcc Ca, hcp Mg, fcc Au and fcc Al.", "Our list of phases has no other structure of this formula, so none was compared."], "structure": {"cell": {"a": 4.456, "c": 25.235}, "sites": [["Ca", "3a", 0, 0, 0], ["Mg", "6c", 0, 0, 0.1348], ["Au", "6c", 0, 0, 0.247], ["Al", "6c", 0, 0, 0.4144]], "relaxed_in": "r²SCAN", "before_relaxation": {"source": "a calculated one from the Alexandria database", "space_group": "R-3m", "cell": {"a": 4.517, "c": 24.831}, "sites": [["Ca", "3a", 0, 0, 0], ["Mg", "6c", 0, 0, 0.1348], ["Au", "6c", 0, 0, 0.2488], ["Al", "6c", 0, 0, 0.4137]]}}, "values": {"formation_energy_eV_per_atom": -0.55, "energy_above_hull_meV_per_atom": 27, "cohesive_energy_eV_per_atom": 3.34, "band_gap_eV": 0.0, "states_at_fermi_level_per_eV_per_atom": 0.37, "unenhanced_sommerfeld_coefficient_mJ_per_K2_per_mol_of_atoms": 0.87, "density_g_per_cm3": 6.16, "volume_Å3_per_atom": 20.67, "magnetic_order": "none", "formation_energy_with_spin_orbit_eV_per_atom": -0.579, "band_gap_with_spin_orbit_eV": 0.0, "states_at_fermi_level_with_spin_orbit_per_eV_per_atom": 0.37, "dimensions_of_bonding": 3, "is_polar": false, "nearest_neighbours_Å": {"Au–Al": 2.58, "Mg–Au": 2.83, "Ca–Al": 3.29}, "neighbours": {"Ca": "6 Al at 3.29 Å, 6 Au at 3.37 Å and 2 Mg at 3.40 Å", "Mg": "4 Au (1 at 2.83 and 3 at 2.85 Å), 3 Al at 2.91 Å, 3 Mg at 3.03 Å and 1 Ca at 3.40 Å", "Au": "3 Al at 2.58 Å, 4 Mg (1 at 2.83 and 3 at 2.85 Å) and 3 Ca at 3.37 Å", "Al": "3 Au at 2.58 Å, 3 Mg at 2.91 Å and 3 Ca at 3.29 Å"}, "lowest_mixture_of_other_formulas": [{"formula": "Ca2Au3Al4", "space_group": "Pnma", "share_of_atoms": 0.429, "formation_energy_eV_per_atom": -0.687, "structure_is_by_analogy": true}, {"formula": "Mg3Au", "space_group": "P6_3cm", "share_of_atoms": 0.381, "formation_energy_eV_per_atom": -0.434, "structure_is_from": "the Materials Project"}, {"formula": "CaAuAl2", "space_group": "Cmcm", "share_of_atoms": 0.191, "formation_energy_eV_per_atom": -0.62, "structure_is_by_analogy": true}], "energy_above_that_mixture_meV_per_atom": 27}, "notes_on_the_results": {"notes": ["No moments survive from a start with parallel spins."]}, "run_times": {"relaxation_and_ground_state": ["The learned potential PET-MAD, first guess at the structure, which DFT may not use (7 atoms): 12 s on 4 vCPUs (AMD EPYC).", "Our DFT code, r²SCAN single point, 4 runs (7 atoms): from 7 s (64 k-points, spin-polarised) to 15 s (256 k-points, spin-polarised, light settings) on 4 vCPUs (AMD EPYC), summing to 43 s.", "Our DFT code, r²SCAN relaxation (7 atoms, 338 k-points, 5 steps): 14 s on 4 vCPUs (AMD EPYC).", "Our DFT code, r²SCAN single point with band energies (7 atoms, 392 k-points, bands at 180 k-points): 11 s on 16 vCPUs (AMD EPYC).", "Our DFT code, r²SCAN single point with density of states (7 atoms, 196 k-points, 1,568-point k-mesh for the density of states): 14 s on 4 vCPUs (AMD EPYC).", "Our DFT code, r²SCAN+SOC single point with density of states (7 atoms, 196 k-points, 1,568-point k-mesh for the density of states): 17 s on 16 vCPUs (AMD EPYC).", "Together these used 13 vCPU-minutes."]}}